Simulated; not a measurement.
{"material": "amorphous SiO₂/largely crystalline HfO₂ with an oxide layer of Ce, at 3.6×10¹⁴ cations/cm²", "family": "thinner and thicker dipole layers between amorphous silica and largely crystalline hafnia", "design": {"dopant": "Ce", "codopant": null, "share": 50, "cations": 4}, "added_cations_1e14_per_cm2": {"Ce": 3.63}, "method": "Learned potentials made this structure. NEP89 quenched the two films, and PET-MAD relaxed them, and then, with every mass set to 25 u, melted the middle of the stack at 5000 K, held it at 3200 K for 4.5 ps, cooled it to 1400 K in 9 ps and then to 100 K, and relaxed it. r²SCAN at 500 eV (PAW, Γ point, dipole correction) then relaxed it for up to 12 steps, towards 0.12 eV/Å. Atoms tagged 0 stayed where the potentials put them, and those tagged 2 moved as one body. The undoped stacks' and crystalline oxides' values were calculated beforehand in the DFT code, with the same PAW files. A threshold shift is the vacuum step of a blank, which is the same stack with a layer of HfO₂, less this stack's. The blank's layer has as many cations as this one. What HSE06 adds to the blank is taken from a blank with eight. No cell was tested for whether bonds still join the silica to the hafnia.", "check_against_measurements": "At this dose the method failed its check. With La, Al and Y, mean shifts from the blank were 0.165 V off, where predicting no shift gives 0.166, though the three came out in the measured order. From the stack with no layer, which wasn't the check's zero, they were 0.05 V off. The measured values were interpolated or scaled from other doses, and the other elements and quantities are unchecked at this one. No measured shift was compared for Ce.", "limits": "There is no silicon channel, gate metal or fixed charge, and the layer was put at the interface by hand. The potentials have no explicit long-range electrostatics. PET-MAD's energies favour large dipoles more than r²SCAN's do, so it probably exaggerates differences between layers. The slab's free faces can set its gap. The melt's height is fixed by an assumed volume for each oxide, which the added thickness mostly repeats.", "note": "This is one small glass. Its step scatters from glass to glass by 0.6 to 1.2 V, depending on the layer, so only the mean of many is a prediction. A state's shares are as the DFT code divides it among the atoms, and another division would give other shares.", "zero_of_the_shifts": "The blank only adds HfO₂ to HfO₂, which should shift nothing, yet its vacuum step lies 0.21 ± 0.05 V from that of the stack with no layer, for an unknown cause. So the zero of these shifts is unsure by about that much, and those from the blank were mostly more negative than the measured ones.", "threshold_shift_of_all_cells_V": {"mean": -0.343, "standard_error": 0.061, "cells": 125, "mean_from_the_stack_with_no_layer": -0.133}, "r2SCAN": {"vacuum_step_hafnia_less_silica_eV": -0.453, "slab_gap_eV": 0.821, "highest_filled_state_shares": {"Si": 0.0, "O": 0.94, "Hf": 0.06, "Ce": 0.0}, "lowest_empty_state_shares": {"Si": 0.0, "O": 0.04, "Hf": 0.0, "Ce": 0.96}, "threshold_shift_V": -1.716, "largest_force_left_eV_per_angstrom": 0.309, "dopants": {"Ce": {"effective_coordination_number": 5.7, "oxygen_bond_angstrom": 2.253, "share_of_its_oxygens_on_Si": 0.35, "share_of_its_oxygens_on_Hf": 0.83}}, "Si_O_Si_bridges": 40, "oxygens_on_one_Si": 16, "O_O_bonds": 0}, "structure_from_the_learned_potentials": {"cell_angstrom": [10.5, 10.5, 28.0], "elements": "Si Si O O Si O Si O Si Si O O O O O O Si O O Si O O Si O O O O O Si O O O O Si O O Si Si O O Si O Si Si O O Si Si O O O O O O Si O O O O O O O Si O O Si O Si Si O O Si O O O O O O Hf O Hf O O O Hf O O O O O O O Hf O O Hf O O O Hf O Hf Hf Hf Hf O Hf O Hf Hf O Hf O O O O O Hf O O Hf Hf O O Hf Hf O O O O O O O O O Hf Hf O O O Hf O Hf Hf Ce O Ce O Ce O O O O O Ce O", "tags": "010100001110000111011110010011111110011000011100010101100011100111101110222111122111211111221222111121221221211221212112212121111211122211211112111111111111", "positions_angstrom": [[4.026, 0.804, 6.0], [8.705, 4.825, 10.242], [7.85, 9.579, 5.154], [7.899, 6.17, 9.751], [6.425, 9.243, 5.912], [7.815, 1.216, 8.368], [9.622, 6.257, 5.829], [5.628, 2.714, 8.647], [4.505, 7.61, 10.817], [3.028, 2.022, 10.678], [0.266, 8.443, 10.65], [0.784, 2.546, 5.309], [5.471, 4.987, 5.36], [0.204, 5.222, 5.129], [9.85, 6.064, 7.448], [5.509, 7.541, 9.505], [7.072, 2.286, 9.307], [2.542, 2.383, 12.164], [6.724, 6.075, 7.421], [6.45, 6.282, 9.019], [10.25, 4.718, 9.665], [3.456, 3.496, 9.978], [1.944, 4.898, 15.122], [9.876, 7.841, 5.482], [8.093, 5.905, 5.32], [4.974, 8.911, 11.671], [2.8, 4.302, 5.248], [1.184, 4.244, 7.322], [7.875, 0.238, 15.365], [6.952, 1.562, 10.742], [1.36, 6.645, 8.86], [1.95, 1.605, 9.523], [5.721, 5.06, 16.702], [4.639, 3.928, 8.927], [5.553, 5.055, 9.552], [3.598, 0.368, 7.533], [8.024, 10.09, 8.277], [1.554, 8.109, 9.64], [7.342, 9.437, 14.573], [4.524, 2.376, 5.844], [1.084, 0.961, 5.612], [5.212, 10.276, 5.528], [9.383, 9.387, 5.724], [9.302, 9.176, 11.036], [10.192, 2.553, 13.05], [1.367, 5.973, 14.05], [1.238, 4.073, 5.71], [2.177, 0.593, 8.322], [4.113, 4.438, 7.501], [5.645, 0.722, 12.82], [6.049, 7.687, 5.513], [2.865, 7.844, 10.62], [2.629, 0.649, 5.132], [8.399, 9.481, 9.717], [6.291, 2.038, 12.137], [6.734, 9.429, 7.514], [9.28, 9.691, 7.329], [1.032, 0.646, 7.2], [7.986, 3.587, 9.479], [1.627, 6.147, 18.503], [1.892, 9.503, 8.873], [10.432, 10.447, 5.031], [4.257, 4.004, 5.943], [7.229, 2.739, 13.198], [8.702, 4.753, 11.842], [9.977, 0.934, 13.154], [9.584, 0.112, 11.795], [0.467, 5.274, 8.342], [4.457, 10.363, 12.141], [8.459, 8.211, 11.998], [3.994, 0.713, 10.792], [6.55, 6.152, 5.827], [5.525, 9.834, 22.157], [7.99, 8.415, 20.815], [2.975, 9.958, 22.271], [2.1, 3.124, 18.446], [10.496, 8.051, 17.474], [0.312, 1.375, 20.261], [8.126, 7.783, 13.908], [10.498, 9.985, 22.314], [9.826, 1.411, 21.961], [6.724, 1.244, 15.849], [0.331, 8.175, 20.308], [9.432, 10.048, 19.075], [9.593, 4.748, 21.828], [5.468, 7.902, 16.145], [1.543, 1.191, 16.246], [1.617, 10.363, 18.532], [5.37, 5.114, 20.112], [0.276, 4.702, 20.164], [3.086, 6.615, 22.198], [8.014, 4.563, 20.644], [3.213, 1.293, 17.404], [0.59, 3.074, 22.107], [8.459, 6.441, 22.288], [6.746, 10.019, 20.588], [2.25, 3.522, 14.372], [0.839, 0.234, 13.697], [9.235, 5.535, 17.485], [10.426, 6.853, 15.763], [5.554, 1.359, 20.352], [5.434, 8.497, 18.001], [4.229, 8.297, 21.709], [1.919, 3.07, 20.582], [8.771, 3.867, 13.626], [2.742, 8.324, 20.295], [1.631, 10.021, 20.664], [1.811, 7.967, 15.693], [4.281, 1.111, 21.961], [4.838, 6.41, 15.089], [0.729, 4.826, 16.175], [9.652, 8.09, 21.866], [0.399, 6.5, 22.17], [6.883, 9.802, 18.501], [2.82, 4.862, 20.354], [7.644, 3.801, 15.506], [5.807, 1.801, 22.969], [7.632, 5.669, 16.307], [4.036, 7.004, 18.235], [8.677, 3.02, 22.67], [6.955, 6.389, 20.771], [10.348, 0.786, 17.892], [8.065, 0.931, 21.24], [4.665, 2.805, 17.52], [4.349, 4.998, 21.863], [8.575, 8.642, 17.98], [4.898, 4.278, 14.274], [7.193, 7.109, 18.517], [6.705, 6.393, 14.353], [3.506, 3.075, 22.032], [9.1, 5.695, 14.613], [9.814, 2.653, 17.961], [10.193, 8.097, 14.148], [5.578, 6.827, 22.145], [2.759, 1.206, 20.44], [1.713, 6.525, 20.6], [2.341, 1.491, 14.265], [5.396, 8.379, 20.092], [6.038, 4.354, 22.649], [3.997, 9.93, 17.668], [5.713, 2.955, 15.732], [8.87, 0.942, 14.316], [0.214, 4.384, 18.106], [6.867, 2.868, 21.73], [3.962, 4.87, 18.232], [3.965, 1.58, 15.459], [2.148, 8.249, 17.783], [3.202, 5.42, 16.012], [1.843, 8.275, 13.539], [8.447, 7.607, 16.088], [3.637, 7.248, 13.749], [8.901, 10.336, 16.62], [4.603, 6.211, 11.615], [5.176, 3.134, 11.762], [3.777, 4.482, 12.495], [3.26, 10.278, 13.236]]}, "structure_after_r2SCAN": {"cell_angstrom": [10.5, 10.5, 28.0], "elements": "Si Si O O Si O Si O Si Si O O O O O O Si O O Si O O Si O O O O O Si O O O O Si O O Si Si O O Si O Si Si O O Si Si O O O O O O Si O O O O O O O Si O O Si O Si Si O O Si O O O O O O Hf O Hf O O O Hf O O O O O O O Hf O O Hf O O O Hf O Hf Hf Hf Hf O Hf O Hf Hf O Hf O O O O O Hf O O Hf Hf O O Hf Hf O O O O O O O O O Hf Hf O O O Hf O Hf Hf Ce O Ce O Ce O O O O O Ce O", "tags": "010100001110000111011110010011111110011000011100010101100011100111101110222111122111211111221222111121221221211221212112212121111211122211211112111111111111", "positions_angstrom": [[4.026, 0.804, 6.0], [8.683, 4.853, 10.16], [7.85, 9.579, 5.154], [7.89, 6.229, 9.733], [6.425, 9.243, 5.912], [7.815, 1.216, 8.368], [9.622, 6.257, 5.829], [5.628, 2.714, 8.647], [4.524, 7.652, 10.772], [3.067, 2.026, 10.622], [0.298, 8.492, 10.564], [0.784, 2.546, 5.309], [5.471, 4.987, 5.36], [0.204, 5.222, 5.129], [9.85, 6.064, 7.448], [5.461, 7.525, 9.434], [7.13, 2.361, 9.256], [2.599, 2.379, 12.108], [6.724, 6.075, 7.421], [6.444, 6.287, 9.006], [10.262, 4.757, 9.684], [3.453, 3.507, 9.933], [2.371, 4.953, 14.991], [9.876, 7.841, 5.482], [8.093, 5.905, 5.32], [5.059, 8.984, 11.504], [2.8, 4.302, 5.248], [1.184, 4.244, 7.322], [8.199, 0.341, 15.304], [7.226, 1.826, 10.781], [1.389, 6.641, 8.839], [1.941, 1.594, 9.53], [5.99, 4.982, 16.562], [4.658, 3.939, 8.918], [5.532, 5.074, 9.596], [3.598, 0.368, 7.533], [8.024, 10.09, 8.277], [1.574, 8.114, 9.595], [7.74, 9.53, 14.482], [4.524, 2.376, 5.844], [1.084, 0.961, 5.612], [5.212, 10.276, 5.528], [9.383, 9.387, 5.724], [9.377, 9.243, 10.989], [10.279, 2.7, 12.82], [2.256, 5.876, 13.654], [1.238, 4.073, 5.71], [2.177, 0.593, 8.322], [4.113, 4.438, 7.501], [5.847, 0.708, 12.668], [6.049, 7.687, 5.513], [2.879, 7.867, 10.604], [2.629, 0.649, 5.132], [8.402, 9.524, 9.722], [6.421, 2.125, 12.145], [6.734, 9.429, 7.514], [9.28, 9.691, 7.329], [1.032, 0.646, 7.2], [8.0, 3.709, 9.222], [1.931, 6.233, 18.325], [1.938, 9.497, 8.835], [10.432, 10.447, 5.031], [4.257, 4.004, 5.943], [7.159, 2.827, 13.38], [8.577, 4.68, 11.744], [10.134, 1.084, 13.033], [9.68, 0.171, 11.747], [0.467, 5.274, 8.342], [4.609, 10.436, 11.998], [8.577, 8.235, 11.928], [4.112, 0.782, 10.664], [6.55, 6.152, 5.827], [5.885, 9.913, 21.99], [8.351, 8.494, 20.647], [3.336, 10.037, 22.103], [2.425, 3.242, 18.265], [10.836, 8.197, 17.353], [0.674, 1.48, 20.08], [8.452, 7.809, 13.829], [10.858, 10.064, 22.146], [10.187, 1.49, 21.793], [7.02, 1.286, 15.845], [0.688, 8.246, 20.138], [9.796, 10.16, 18.974], [9.954, 4.827, 21.66], [6.157, 7.509, 16.195], [1.838, 1.179, 16.15], [2.018, 10.418, 18.393], [5.731, 5.174, 19.938], [0.625, 4.78, 19.984], [3.447, 6.694, 22.031], [8.375, 4.642, 20.476], [3.6, 1.267, 17.2], [0.951, 3.153, 21.94], [8.82, 6.52, 22.121], [7.107, 10.098, 20.42], [2.537, 3.489, 14.377], [0.97, 0.367, 13.6], [9.598, 5.648, 17.302], [10.673, 6.922, 15.728], [5.915, 1.438, 20.184], [5.795, 8.484, 17.856], [4.59, 8.376, 21.541], [2.28, 3.149, 20.414], [8.868, 3.947, 13.579], [3.103, 8.403, 20.127], [1.992, 10.1, 20.497], [2.046, 7.821, 15.553], [4.642, 1.19, 21.794], [5.174, 6.425, 14.852], [1.076, 5.0, 15.936], [10.012, 8.169, 21.698], [0.76, 6.58, 22.002], [7.22, 9.835, 18.327], [3.18, 4.941, 20.186], [7.937, 3.941, 15.485], [6.168, 1.88, 22.802], [7.833, 5.871, 16.314], [4.346, 7.073, 18.103], [9.038, 3.1, 22.502], [7.316, 6.468, 20.604], [10.727, 0.898, 17.778], [8.426, 1.01, 21.072], [4.951, 2.795, 17.342], [4.71, 5.077, 21.695], [8.95, 8.755, 17.91], [5.081, 4.424, 14.105], [7.6, 7.103, 18.43], [7.045, 6.382, 14.154], [3.866, 3.154, 21.864], [9.416, 5.77, 14.458], [10.164, 2.76, 17.77], [10.562, 8.015, 13.957], [5.939, 6.906, 21.978], [3.12, 1.285, 20.272], [2.074, 6.604, 20.433], [2.554, 1.496, 14.176], [5.759, 8.447, 19.92], [6.398, 4.433, 22.482], [4.35, 9.849, 17.353], [6.076, 3.018, 15.546], [9.067, 1.205, 14.246], [0.574, 4.476, 17.929], [7.227, 2.947, 21.562], [4.317, 4.878, 18.074], [4.254, 1.541, 15.28], [2.499, 8.295, 17.627], [3.562, 5.503, 15.935], [2.211, 8.295, 13.441], [8.771, 7.726, 15.994], [4.131, 7.871, 14.003], [9.281, 10.447, 16.511], [4.586, 6.371, 11.743], [5.224, 3.098, 11.703], [3.808, 4.458, 12.371], [3.404, 10.365, 13.073]]}, "run_times": ["melt and quench of 2 cells with the learned potential PET-MAD, 64 runs (156 atoms): 2,606 to 5,207 s each on 4 vCPUs (AMD EPYC, Intel Xeon).", "r²SCAN relaxation, 128 runs (156 atoms): 310 to 4,120 s each on 16 vCPUs (AMD EPYC, Intel Xeon).", "HSE06 single point, 4 runs (156 atoms): 414 to 1,351 s each on 16 vCPUs (AMD EPYC)."]}